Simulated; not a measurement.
{"material": "amorphous As₃₅Si₁₄Te₅₁", "family": "selector and phase-change alloys", "design": {"base": "Te", "second": "As", "second_percent": 35, "third": "Si", "third_percent": 14, "fourth": null, "fourth_percent": 0}, "nominal_atomic_percent": {"As": 35.0, "Si": 14.0, "Te": 51.0}, "method": "One cell of this glass, which learned potentials quenched from the melt and DFT then relaxed. One cell's values scatter about the glass's. The melts were cooled under a load, which was chosen to bring six trial glasses near their measured densities. So fast a quench leaves more disorder than a real glass has, and the composition may really crystallise or unmix. VASP then calculated the cells in r²SCAN+rVV10 at one k-point, without spin. A cell counts as relaxed if no force is over 0.15 eV/Å. A learned potential proposes how the ions follow a strain or a field, and directions in which it slides are pinned. That can leave one cell's modulus a fifth too high. The moduli are Voigt's averages, an upper bound. Neighbours are counted within 0.4 Å of the sum of their covalent radii but not across four-membered rings, and their means are over the atoms. The mean bond length averages each kind of bond's median. The formation energy is from the elements' crystals and molecules, whose runs had their own cutoff and k-meshes, with no correction. The electrons' responses are plain r²SCAN's. The spectrum is of independent electrons on a finer mesh, with the empty bands raised by HSE06's shift. Tauc's line is fitted where α is 100,000 to 400,000 per cm. The index is at 1550 nm, from that spectrum alone. The index leaves out the defects' absorption, below the Tauc gap or under 0.25 eV in r²SCAN. A nearly gapless cell's index can be a fifth from the others'.", "check_against_measurements": {"summary": "Against measurements on chalcogenide films and glasses, this method's mean error, and its root-mean-square error in a change, were: density 3% low and 4% (32 cases, and 1 with no value); Young's modulus 14% low and 20% (32 cases); index 7% high and 11% (18 cases); dielectric constant κ 4% high and 24% (8 cases, and 2 with no value); Tauc gap 22% low and 29% (27 cases). Over amorphous materials of all sorts, they were 1% high and 2% for 50 bond lengths, and 1% high and 13% for 53 coordination numbers. Between like materials the Tauc gap did no better than predicting no change. There were too few cases to judge dielectric constant κ. No formation energy or thermal conductivity was compared.", "properties": {"density": {"bar": "met", "least_change_taken_as_resolved": "10%"}, "Young's modulus": {"bar": "missed, with an error in a change of 20%, against a bar of 13% and 44% for predicting no change", "least_change_taken_as_resolved": "22%"}, "refractive index": {"bar": "missed, with an error in a change of 11%, against a bar of 3.5% and 22% for predicting no change", "least_change_taken_as_resolved": "13%"}, "mean bond length": {"bar": "missed, with an error in a change of 2.7% among films, against a bar of 2% and 22% for predicting no change", "least_change_taken_as_resolved": "4%"}, "mean coordination number": {"bar": "missed, with an error in a change of 13% (15% among films), against a bar of 10% and 69% for predicting no change", "least_change_taken_as_resolved": "17%"}}, "failed": {"Tauc gap, between like materials": "an error in a change of 29%, against a bar of 9% and 24% for predicting no change"}}, "atoms_in_the_cell": {"As": 34, "Si": 14, "Te": 50}, "density_g_per_cm3": 4.936, "youngs_modulus_gpa": 20.47, "mean_coordination": 2.673, "mean_bond_length_angstrom": 2.58, "formation_energy_ev_per_atom": 0.083, "bulk_modulus_gpa": 15.789, "shear_modulus_gpa": 7.971, "failures": [], "structure_from_the_learned_potential": {"cubic_cell_side_angstrom": 14.604, "positions_angstrom": {"As": [[4.454, 6.746, 11.973], [4.518, 2.638, 3.98], [0.977, 11.081, 4.739], [6.012, 1.268, 7.133], [10.83, 4.351, 2.527], [9.247, 6.297, 0.785], [8.421, 2.761, 4.746], [9.358, 4.633, 10.536], [2.399, 12.825, 3.624], [9.035, 5.062, 4.139], [9.53, 8.086, 2.535], [14.603, 12.864, 6.234], [9.712, 12.234, 13.055], [5.951, 5.477, 5.97], [14.242, 8.666, 10.566], [12.448, 7.731, 6.973], [2.669, 9.568, 13.579], [2.641, 10.427, 6.43], [0.834, 7.966, 13.591], [1.549, 3.388, 1.594], [4.206, 8.842, 5.311], [6.474, 7.909, 8.994], [12.689, 5.673, 3.499], [2.443, 10.802, 1.267], [10.155, 13.719, 3.508], [8.891, 8.261, 8.249], [1.104, 7.153, 1.307], [14.078, 9.943, 8.486], [6.427, 0.004, 3.107], [7.785, 1.863, 12.354], [3.523, 6.428, 1.254], [2.855, 4.479, 4.217], [11.978, 8.023, 3.014], [7.901, 1.915, 2.467]], "Si": [[3.099, 4.374, 0.077], [6.202, 3.118, 5.596], [1.313, 8.815, 7.492], [5.998, 3.312, 2.235], [7.882, 7.448, 13.758], [5.33, 12.545, 5.841], [12.109, 8.533, 0.663], [10.051, 1.263, 11.935], [4.233, 7.835, 14.024], [13.837, 9.623, 14.133], [6.843, 14.282, 5.464], [5.959, 9.142, 6.992], [6.618, 5.649, 8.207], [7.669, 2.965, 10.243]], "Te": [[14.228, 4.995, 0.764], [9.268, 10.81, 9.075], [5.411, 3.936, 9.663], [9.024, 5.076, 7.87], [10.118, 10.098, 0.929], [1.736, 2.072, 7.31], [12.876, 10.458, 11.959], [9.439, 8.361, 11.997], [4.938, 2.634, 0.055], [5.608, 11.429, 8.069], [2.522, 12.966, 12.466], [0.665, 1.182, 0.508], [8.161, 8.933, 5.789], [11.661, 5.387, 5.941], [11.074, 1.428, 14.235], [0.279, 1.366, 10.636], [12.389, 1.747, 5.833], [6.652, 13.765, 11.158], [6.298, 9.207, 0.03], [7.416, 13.296, 13.944], [3.282, 14.04, 5.839], [12.2, 11.755, 6.405], [0.725, 12.232, 8.704], [3.695, 12.917, 0.411], [9.207, 13.6, 5.977], [0.261, 7.041, 6.078], [11.648, 11.541, 3.754], [14.472, 3.131, 12.741], [11.148, 2.726, 10.166], [4.105, 0.268, 11.302], [6.869, 5.696, 2.43], [11.919, 2.026, 3.2], [7.7, 10.439, 11.287], [8.359, 1.401, 8.358], [0.255, 3.624, 9.045], [0.375, 14.385, 3.034], [8.024, 12.624, 2.379], [14.588, 11.618, 0.872], [2.384, 4.812, 12.31], [0.666, 3.046, 5.021], [6.549, 5.513, 12.901], [12.465, 6.931, 9.501], [10.396, 13.613, 10.911], [9.238, 3.78, 13.554], [2.971, 9.991, 10.813], [5.345, 10.817, 3.973], [11.544, 6.584, 13.812], [11.615, 13.254, 0.095], [2.84, 7.728, 9.18], [3.419, 5.513, 6.552]]}}, "structure_relaxed_by_dft": {"cubic_cell_side_angstrom": 14.637, "positions_angstrom": {"As": [[4.66, 6.557, 11.863], [4.554, 2.553, 3.946], [0.543, 10.923, 4.986], [5.982, 1.219, 7.122], [10.88, 4.344, 2.536], [9.422, 6.343, 0.747], [8.453, 2.646, 4.754], [9.481, 4.699, 10.24], [1.77, 12.566, 3.613], [9.027, 4.944, 4.136], [9.523, 8.18, 2.474], [14.217, 12.848, 6.319], [9.733, 12.409, 13.1], [5.907, 5.417, 5.949], [14.219, 8.889, 10.755], [12.511, 7.707, 7.259], [2.707, 9.496, 13.551], [2.491, 10.632, 6.514], [0.845, 7.902, 13.501], [1.759, 3.342, 1.577], [3.917, 8.875, 5.403], [6.383, 7.929, 9.007], [12.639, 5.67, 3.671], [2.555, 11.203, 1.61], [9.999, 13.785, 3.516], [8.767, 8.364, 8.234], [1.3, 7.228, 1.239], [13.932, 10.124, 8.638], [6.402, 14.572, 3.085], [7.993, 1.792, 12.209], [3.69, 6.454, 1.156], [2.861, 4.407, 4.209], [11.902, 8.064, 3.197], [7.969, 1.787, 2.483]], "Si": [[3.27, 4.354, 0.043], [6.217, 3.052, 5.582], [1.231, 9.032, 7.738], [6.08, 3.214, 2.248], [8.01, 7.427, 13.747], [5.277, 12.482, 5.735], [12.238, 8.556, 0.836], [10.273, 1.323, 11.671], [4.33, 7.77, 13.873], [13.977, 9.594, 14.286], [6.803, 14.224, 5.447], [5.752, 9.138, 7.011], [6.595, 5.66, 8.189], [7.835, 2.952, 10.113]], "Te": [[14.458, 5.036, 0.969], [9.133, 10.912, 9.059], [5.513, 3.859, 9.643], [9.029, 5.179, 7.693], [10.218, 10.116, 0.835], [1.781, 1.865, 7.268], [12.767, 10.521, 12.253], [9.471, 8.3, 11.903], [5.054, 2.538, 0.032], [5.429, 11.478, 8.034], [2.518, 13.068, 12.713], [0.658, 1.328, 0.302], [7.946, 8.969, 5.758], [12.075, 5.086, 6.271], [11.482, 1.767, 13.965], [0.296, 1.514, 10.724], [12.203, 1.924, 5.956], [6.581, 13.615, 11.098], [6.347, 9.172, 14.542], [7.35, 13.334, 13.879], [3.262, 13.952, 5.236], [11.992, 11.391, 6.431], [0.502, 12.495, 8.758], [3.855, 13.234, 0.559], [9.141, 13.417, 5.971], [0.287, 7.168, 6.345], [11.8, 11.857, 3.727], [14.415, 3.325, 12.816], [11.366, 2.85, 9.959], [4.086, 0.194, 11.292], [6.971, 5.592, 2.471], [11.957, 2.039, 3.235], [7.745, 10.488, 11.403], [8.384, 1.315, 8.25], [0.574, 3.67, 9.018], [0.267, 14.563, 2.862], [7.942, 12.532, 2.334], [0.131, 11.778, 0.673], [2.648, 4.79, 12.277], [0.723, 3.029, 5.055], [6.663, 5.374, 13.12], [12.706, 6.903, 9.78], [10.633, 13.623, 10.905], [9.205, 3.656, 13.7], [3.085, 10.292, 11.07], [5.295, 10.649, 3.953], [11.729, 6.613, 13.958], [11.411, 13.722, 0.208], [2.711, 7.907, 9.491], [3.39, 5.428, 6.574]]}}, "run_times": ["melt and quench on a learned NEP in LAMMPS, and an anneal on PET-MAD-S 1.6, 6 runs (98 to 102 atoms): 984 to 1,460 s each on 4 vCPUs (AMD EPYC).", "r²SCAN+rVV10 relaxation in VASP, 6 runs (98 to 102 atoms): 393 to 2,554 s each on 16 vCPUs (AMD EPYC, Intel Xeon).", "r²SCAN response to a field in VASP, with no result, 3 runs: 88 to 6,039 s each on 16 vCPUs (AMD EPYC, Intel Xeon).", "r²SCAN+rVV10 elastic constants in VASP, 6 runs (98 to 102 atoms): 950 to 1,432 s each on 16 vCPUs (AMD EPYC, Intel Xeon).", "HSE06 levels in VASP, 4 runs (98 to 102 atoms): 189 to 224 s each on 16 vCPUs (AMD EPYC, Intel Xeon).", "r²SCAN optical spectrum in VASP, 4 runs (98 to 102 atoms): 444 to 583 s each on 16 vCPUs (AMD EPYC, Intel Xeon).", "r²SCAN response to a field in VASP (102 atoms): 1,365 s on 16 vCPUs (Intel Xeon).", "r²SCAN+rVV10 force constants in VASP (102 atoms): 1,026 s on 16 vCPUs (Intel Xeon)."]}